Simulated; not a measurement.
{"formula": "Bi4GeS7", "space_group": "Cm", "property": "effective masses", "method": {"name": "HSE06 with spin–orbit coupling and without phonons, as the bare bands' conductivity masses, averaged over each edge's carriers at 300 K", "program": "dft"}, "notes": ["Coordinates of k are in the reciprocal axes of the conventional cell.", "The remaining notes are on the crystal's structure and ground state.", "The ground state's two gaps alone don't show whether spin–orbit coupling has inverted the bands.", "Without spin–orbit coupling, the gap in r²SCAN+rVV10 of a compound of Pb, Bi or Po can be far wider than the real one, as it is in PbTe and Bi₂Te₃.", "With spin–orbit coupling a gap in r²SCAN+rVV10 is usually too narrow, unless the bands are inverted, so it needn't be nearer the real one than the gap without."], "caution": "Some of these results are doubtful; see the notes after them.", "values": {"electron_mass_mₑ": 0.25, "electron_mass_in_the_lightest_direction_mₑ": 0.15, "electron_mass_in_the_heaviest_direction_mₑ": 0.98, "electron_density_of_states_mass_mₑ": 0.29, "effective_density_of_conduction_states_at_300_K_per_cm3": 3.9e+18, "hole_mass_mₑ": 0.8, "hole_mass_in_the_lightest_direction_mₑ": 0.6, "hole_mass_in_the_heaviest_direction_mₑ": 2.0, "hole_density_of_states_mass_mₑ": 2.0, "effective_density_of_valence_states_at_300_K_per_cm3": 7e+19}, "structure": {"cell": {"a": 12.954, "b": 3.948, "c": 11.982, "beta": 105.05}, "sites": [["Bi", "2a", 0, 0, 0], ["Bi", "2a", 0.1419, 0, 0.426], ["Bi", "2a", 0.3061, 0, 0.1527], ["Bi", "2a", 0.6611, 0, 0.7484], ["Ge", "2a", 0.8962, 0, 0.5712], ["S", "2a", 0.0243, 0, 0.7722], ["S", "2a", 0.2789, 0, 0.6389], ["S", "2a", 0.3456, 0, 0.9436], ["S", "2a", 0.5272, 0, 0.5316], ["S", "2a", 0.662, 0, 0.0276], ["S", "2a", 0.7525, 0, 0.3532], ["S", "2a", 0.9615, 0, 0.2131]], "relaxed_in": "r²SCAN+rVV10", "starting_structure": "a calculated one from the Alexandria database"}, "ground_state": {"method": "r²SCAN+rVV10", "program": "dft", "energy_above_hull_meV_per_atom": 49, "magnetic_order": "none"}, "notes_on_the_results": {"notes": ["Electrons at 300 K, from the DFT code's levels in HSE06, with spin–orbit coupling. The sums are on a k-mesh of 23,040 points, which is filled where there are carriers. HSE06's levels were found at 104 distinct points, and give a gap of 0.57 eV. The electrons lie in one valley at the zone-boundary point k = (1, 0, −0.5).", "Over all their valleys, the conductivity mass is 0.15 mₑ along b, 0.23 at 3° from a and 0.98 at 3° from the normal to the ab plane, with a harmonic mean of 0.25. The density-of-states mass is 0.29 mₑ, and so the complexity factor is 1.2, which is that mass over the conductivity mass's harmonic mean in all three directions, both unrounded, to the power 3/2. Among the calculated states within 0.1 eV of the edge, the next band lies at least 0.45 eV higher at the same wavevector.", "By our limits, HSE06 was made self-consistent on a thinned k-mesh here. In our tests such a mesh left light masses up to 7% off where the direct gap was under 0.8 eV.", "The edge itself lies off its valley's centre, 0.04 eV nearer the gap, where the first two levels part. The distance to the next band is taken from their mean.", "Holes at 300 K, from the DFT code's levels in HSE06, with spin–orbit coupling. The sums are on a k-mesh of 5,440 points, which is filled where there are carriers. HSE06's levels were found at 850 distinct points, and give a gap of 0.59 eV. Of the holes, 19% lie in one valley at the zone-boundary point k = (1, 0, 0) and 81% in two valleys near k = (0, 0.23, 0), at the same level.", "Over all their valleys, the conductivity mass is 0.60 mₑ along b, 0.64 at 7° from a and 1.96 at 7° from the normal to the ab plane, with a harmonic mean of 0.80. The density-of-states mass is 1.99 mₑ, and so the complexity factor is 3.9, which is that mass over the conductivity mass's harmonic mean in all three directions, both unrounded, to the power 3/2. Among the calculated states within 0.1 eV of the edge and the valleys within 0.2 eV, the next band lies at least 0.31 eV lower at the same wavevector.", "HSE06 can misplace one valley against another by 0.1 eV. The assured values, the least that are left with any one moved that far, though none beyond 0.2 eV is moved towards the edge, are 0.69 mₑ for the density-of-states mass and 1.0 for the complexity factor. With such a move either way, of the farther valleys too, or with none, the conductivity mass is estimated at 0.54 to 0.61 mₑ in whichever direction is then lightest, and 1.20 to 2.34 in the heaviest.", "The remaining notes are on the crystal's structure and ground state.", "The crystal's relaxation moved far from the starting structure.", "The crystal's strongest bonds, judged by their lengths, formed layers before its relaxation, and now form a three-dimensional network."], "on_the_method": {"known_error": "We have no test on so narrow a gap, and in our tests on 15 crystals without moments and with gaps over 1 eV, HSE06's electron masses were typically 10% from the measured ones, while holes' are less sure."}}, "run_times": {"this_property": ["HSE06 single point with band energies (12 atoms, 81 k-points, bands at 6 k-points): 59 s on 16 vCPUs (AMD EPYC).", "r²SCAN single point with band energies, 2 runs (12 atoms, 25 k-points, bands at 78 k-points): 12 to 14 s each on 16 vCPUs (AMD EPYC).", "r²SCAN+SOC single point with band energies, 44 runs (12 atoms, 25 k-points): from 15 s (bands at 1 k-point) to 91 s (bands at 56 k-points) on 16 vCPUs (AMD EPYC), summing to 36 min.", "HSE06+SOC single point with band energies, 86 runs (12 atoms, 36 k-points): from 2.6 min (bands at 11 k-points) to 15 min (bands at 12 k-points) on 32 vCPUs, summing to 8.4 h.", "Together these used 279 vCPU-hours."]}}